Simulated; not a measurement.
{"property": "hyperfine couplings of a paramagnetic defect, as ESR and ENDOR would see them", "host": "rock-salt MgO", "formula": "MgO", "defect": "Rh on a site of Mg", "symbol": "Rh_Mg", "charge": -1, "spin_S": "1", "method": "Every coupling is calculated by DFT, and not measured, in the plane-wave PAW program VASP 6.6.1 (a patched build), with the tensors as in Szász, Hornos, Marsman and Gali (Phys. Rev. B 88, 075202). Each is under its method's name: the screened hybrid HSE06; DD-PBE0, an unscreened hybrid with a share of 1/ε∞ = 0.333 of exact exchange (with ε∞ from r²SCAN in our DFT code); the meta-GGA r²SCAN; or the GGA PBEsol. With less exact exchange a trapped carrier tends to spread further. The cell has 160 sites, on r²SCAN's lattice from our DFT code, with the Γ point alone, a cutoff of 405 eV and the PAW files Mg_pv, O and Rh_sv_GW. The starting structure and the spin came from an earlier search over sites, shapes and spins, in r²SCAN and HSE06 in our DFT code. HSE06 relaxed it at that spin, aiming at forces under 0.05 eV/Å. Each method was then made self-consistent at that one structure and spin, from HSE06's orbitals. The contact term includes VASP's perturbative term for the core's polarisation at O and Rh, which VASP finds with a GGA's potential in every method. It leaves out the frozen core's polarisation at Mg. No zero-field splitting is given, since this method can't give one for spins on heavier atoms or on separate anions. The calculation is scalar-relativistic, with no spin–orbit coupling, and so has no g shift and no orbital term. It has no vibrations either. Nuclear spins, moments and abundances are from EasySpin's table, after Stone (IAEA INDC(NDS)-0658 and 0650).", "lab_check": "For transition-metal guests' own nuclei, the method missed its check against 28 measured couplings: HSE06's median error in a coupling's size was 39%, with 8 within 30%. DD-PBE0's was 39%, r²SCAN's 51% and PBEsol's 48%. Even the 16 d³ and d⁵ ions of V to Fe, which have little orbital moment, were all too small in size in HSE06, by 30 to 57%. The 5 d⁷ and d⁸ ions of Co, Ni and Cu, whose orbital term is left out, were all too large, by 15 to 216%. For nuclei other than transition-metal guests' own, the method passed its check against 73 measured couplings of 45 centres: HSE06's median error in a coupling's size was 7%, with 65 within 30%. DD-PBE0's was 7%, r²SCAN's 10% and PBEsol's 19%. HSE06's median error in 16 measured quadrupole couplings' sizes was 8%, and 58 of 71 centres had the point group of their source's model. Signs weren't checked, and many of the measured values were read from abstracts or from others' tables. Another 8 measured centres have no finished calculation.", "known_error": "In tests in HSE06 on a few centres, the largest coupling of the atom with the most spin changed by up to 7% in a cell twice as large (5 centres, in SiC, AlN, Si₃N₄ and HfO₂), by up to 3% with a higher cutoff and finer grids (9 centres), and by under 1% when relaxed further (10). In the first two of those tests, weaker couplings changed by up to 11% and 6%. All of those were at the Γ point. For five more centres in smaller cells of InGaZnO₄, In₂O₃ and ZnO, three of them at a mean-value point, the higher cutoff and finer grids changed none by over 4%. In narrower gaps the spin reaches further, and the errors are larger: for Se⁺ in Si, in PBEsol, 512 sites on a mesh changed the nearest Si's coupling by about 20%, and a weaker one by over a factor of two. Each PAW file was tested on a few small radicals or free ions, against all-electron X2C in PySCF in the same functional, with the coupling's operator by our own code. Each isotope below has VASP's error in a for the worst test with s-like spin, and for the worst with pure p or d spin, whose a comes from polarisation alone, where there was such a test. Those errors are percentages of the all-electron HSE06 value, and a positive one lies on the side away from zero. With p or d spin, much of r²SCAN's and PBEsol's difference from HSE06 in a is this error in the core's treatment, so b and the atoms' spins compare the functionals more fairly. The field gradients weren't tested in that way. Quadrupole couplings of B, Zn, Ga, Ge and In may be somewhat off. Searching 47 defects again, with three times the random moves, found a state that was over 0.1 eV lower at 5 of their 154 stable charges (3%), all in oxides.", "definitions": "Couplings are for H = S·A·I, with the state's whole spin S, and include the sign of the isotope's magnetic moment. The isotropic part a is the contact term. The axial part b is half of the dipolar principal value of largest size, so an axial tensor has a + 2b along its axis and a − b across it. At g = 2, 28.0 MHz splits a line by 1 mT. Vzz is the electric field gradient's principal value of largest size, and η is |Vxx − Vyy|/|Vzz|. In the methods other than HSE06, b and Vzz are from the principal values whose axes lie nearest to HSE06's. An atom's spin is the net spin, in electrons, of all the space that is nearer to it than to any other atom, so a vacancy's is shared among its neighbours. The parts by angular momentum are those within its PAW sphere, which misses much of a diffuse orbital and can take in some of a neighbour's. Places are in Å from the defect's middle. They and the axes are in the Cartesian frame of the primitive cell below. A small v is a vacancy.", "notes": ["Spin lies in the d shell of Rh. Except in high-spin d⁵ and octahedral d³, the missing orbital term can change its couplings by up to a factor of three, or even their sign.", "A list of an atom's neighbours stops at twelve, so more can lie within its range of lengths."], "structure_in_HSE06": {"in_words": "One Rh lies on a 6-fold site of Mg, with 6 O at 2.28 Å and 6 Mg at 2.95 Å.", "atoms_as_element_x_y_z_spin": ["Rh 0.00 0.00 0.00 1.64", "O 0.00 0.00 2.28 0.06", "O 0.00 0.00 -2.28 0.06", "O -2.28 0.00 0.00 0.06", "O 2.28 0.00 0.00 0.06", "O 0.00 2.28 0.00 0.06", "O 0.00 -2.28 0.00 0.06"]}, "spin_on_all_atoms_by_element": {"HSE06": {"Mg": 0.0, "O": 0.36, "Rh": 1.64}, "DD-PBE0": {"Mg": 0.0, "O": 0.34, "Rh": 1.67}, "r²SCAN": {"Mg": 0.01, "O": 0.38, "Rh": 1.62}, "PBEsol": {"Mg": 0.01, "O": 0.44, "Rh": 1.54}}, "isotopes": {"¹⁰³Rh": {"I": "1/2", "γ/2π_MHz/T": -1.348, "natural_abundance_percent": 100.0, "tests_on_radicals": {"with pure d spin": {"all_electron_a_in_HSE06_MHz": 95.3, "VASP's_error_percent": {"HSE06": 2, "r²SCAN": 7, "PBEsol": 1}}}}, "¹⁷O": {"I": "5/2", "γ/2π_MHz/T": -5.774, "Q_barn": -0.0256, "natural_abundance_percent": 0.038, "tests_on_radicals": {"with s-like spin": {"all_electron_a_in_HSE06_MHz": -275, "VASP's_error_percent": {"HSE06": 3, "r²SCAN": 15, "PBEsol": 6}}, "with pure p spin": {"all_electron_a_in_HSE06_MHz": -58.8, "VASP's_error_percent": {"HSE06": 5, "r²SCAN": 69, "PBEsol": 19}}, "VASP's_error_in_b_in_HSE06_percent": 2}}, "²⁵Mg": {"I": "5/2", "γ/2π_MHz/T": -2.608, "Q_barn": 0.199, "natural_abundance_percent": 10.0, "tests_on_radicals": {"with s-like spin": {"all_electron_a_in_HSE06_MHz": -177, "VASP's_error_percent": {"HSE06": 0, "r²SCAN": -6, "PBEsol": 0}}, "VASP's_error_in_b_in_HSE06_percent": 1}}}, "about_the_shells": "No symmetry was imposed on the runs. The approximate point group has those of the crystal's operations that keep the nearby atoms within 0.07 Å (0.2 Å in a flexible network, if its bonds match), and the main spins and their couplings within 15%, in HSE06 or on a mesh if one was run. Spins and tensors are averaged over it, since the supercell and its k-point often have less symmetry than the defect. Where they split like nuclei by more than that, the group found is too low. A shell is the nuclei of one element that lie about as far from the defect's middle and whose principal values match within about 5% of the largest, by symmetry or by chance. Its values are their mean, and its place, neighbours and axis are those of one of them. Only the defect's own atoms, those with the most spin and the most strongly coupled are given, and none that lies nearly as close to the defect's image in the next cell. The values are for one frozen structure, whose spin can be gathered on fewer atoms than ESR finds. A real centre that hops or tunnels between like distortions shows their average, and one on another of the host's sites may differ.", "approximate_point_group": "Oh", "shells": [{"nucleus": "¹⁰³Rh", "count": 1, "role": "the defect's own and the one with the most spin in HSE06", "place_Å": "0.00 0.00 0.00", "neighbours": "6 O at 2.28 Å", "spin_on_each_atom": {"HSE06": 1.644, "DD-PBE0": 1.668, "r²SCAN": 1.616, "PBEsol": 1.54}, "spin_in_its_sphere_in_HSE06": {"s": 0.001, "p": -0.002, "d": 1.63}, "isotropic_a_MHz": {"HSE06": 70.2, "DD-PBE0": 79.3, "r²SCAN": 83.9, "PBEsol": 42.9}, "core's_part_of_a_in_HSE06_MHz": 16.2, "axial_b_MHz": {"HSE06": 0.0, "DD-PBE0": 0.0, "r²SCAN": 0.0, "PBEsol": 0.0}, "principal_values_in_HSE06_MHz": [70.2, 70.2, 70.2]}, {"nucleus": "¹⁷O", "count": 6, "place_Å": "2.28 0.00 0.00", "from_the_nearest_atom_with_the_most_spin_Å": 2.28, "neighbours": "5 Mg at 1.97 to 2.09 Å and 1 Rh at 2.28 Å", "spin_on_each_atom": {"HSE06": 0.058, "DD-PBE0": 0.055, "r²SCAN": 0.061, "PBEsol": 0.07}, "spin_in_its_sphere_in_HSE06": {"s": 0.007, "p": 0.044}, "isotropic_a_MHz": {"HSE06": -29.8, "DD-PBE0": -29.6, "r²SCAN": -32.1, "PBEsol": -31.0}, "core's_part_of_a_in_HSE06_MHz": 3.41, "axial_b_MHz": {"HSE06": -5.3, "DD-PBE0": -5.13, "r²SCAN": -5.59, "PBEsol": -5.96}, "principal_values_in_HSE06_MHz": [-40.4, -24.5, -24.5], "axis_of_b_in_HSE06": "1.00 0.00 0.00", "quadrupole_coupling_eQVzz/h_MHz": {"HSE06": -0.94, "DD-PBE0": -0.84, "r²SCAN": -0.93, "PBEsol": -1.3}, "η_in_HSE06": 0.0}, {"nucleus": "²⁵Mg", "count": 6, "place_Å": "4.25 0.00 0.00", "from_the_nearest_atom_with_the_most_spin_Å": 4.25, "neighbours": "6 O at 1.97 to 2.12 Å", "spin_on_each_atom": {"HSE06": 0.006, "DD-PBE0": 0.005, "r²SCAN": 0.006, "PBEsol": 0.007}, "spin_in_its_sphere_in_HSE06": {"s": 0.002, "p": 0.002, "d": 0.001}, "isotropic_a_MHz": {"HSE06": -2.07, "DD-PBE0": -1.9, "r²SCAN": -2.2, "PBEsol": -2.83}, "axial_b_MHz": {"HSE06": -0.19, "DD-PBE0": -0.19, "r²SCAN": -0.2, "PBEsol": -0.22}, "principal_values_in_HSE06_MHz": [-2.46, -1.88, -1.88], "axis_of_b_in_HSE06": "1.00 0.00 0.00", "quadrupole_coupling_eQVzz/h_MHz": {"HSE06": -6.96, "DD-PBE0": -7.01, "r²SCAN": -7.06, "PBEsol": -6.31}, "η_in_HSE06": 0.0}], "agreement_between_methods": {"about": "Each is against HSE06. The overlap is 1 − Σ|s − s′|/Σ(|s| + |s′|) over all atoms, and is 1 where their spins are the same. The counts and the mean are over the shells above that have a principal value of 5 MHz or more in HSE06, and the mean is of the changes' sizes, in the principal value whose axis lies nearest to that of HSE06's largest.", "DD-PBE0": {"overlap_of_the_atoms'_spins": 0.99, "shells_with_the_same_sign_of_a": "2 of 2", "same_strongest_shell": true, "mean_change_in_the_largest_principal_value_percent": 7}, "r²SCAN": {"overlap_of_the_atoms'_spins": 0.99, "shells_with_the_same_sign_of_a": "2 of 2", "same_strongest_shell": true, "mean_change_in_the_largest_principal_value_percent": 13}, "PBEsol": {"overlap_of_the_atoms'_spins": 0.95, "shells_with_the_same_sign_of_a": "2 of 2", "same_strongest_shell": false, "mean_change_in_the_largest_principal_value_percent": 23}}, "host_crystal": {"space_group": "Fm-3m", "primitive_cell_Å": ["2.1019 -2.1019 0.0000", "-2.1019 0.0000 -2.1019", "2.1019 2.1019 0.0000"], "supercell_matrix": [[1, 4, 5], [-1, -2, 3], [3, -2, -1]], "nearest_image_Å": 12.6}, "run_times": ["a rough start in PBEsol or PBEsol+U, an HSE06 relaxation, and the couplings in HSE06 and then in the three other methods, in VASP (160 atoms): 4,380 s on 16 vCPUs (Intel Xeon)."]}